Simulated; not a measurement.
{"formula": "Ba2Zn2Al3", "space_group": "C2/m", "property": "electric field gradients and quadrupole couplings", "method": {"name": "r²SCAN", "program": "dft", "known_error": "In our tests on 74 crystals, 83 quadrupole couplings of various elements lay typically 10% from the measured ones, and within 25% four times in five, though small ones can be far off."}, "notes": ["The gradients are for atoms at rest. Vzz is the tensor's principal value of largest size. A coupling is the size of eQVzz/h, for the isotope's tabulated quadrupole moment Q (Stone, IAEA, INDC(NDS)-0833, 2021). A site's number counts its element's sites in the structure's order."], "caution": "Some of these results are doubtful; see the notes after them.", "values": {"sites": {"Ba": {"Vzz_1e21_V_per_m2": -8.13, "asymmetry": 0.43, "isotope": "137Ba", "quadrupole_coupling_size_MHz": 46.4, "highest_NQR_line_MHz": 23.9}, "Zn": {"Vzz_1e21_V_per_m2": 5.69, "asymmetry": 0.81, "isotope": "67Zn", "quadrupole_coupling_size_MHz": 16.8, "highest_NQR_line_MHz": 4.58}, "Al1": {"Vzz_1e21_V_per_m2": 1.96, "asymmetry": 0.74, "Vzz_axis": "along a", "isotope": "27Al", "quadrupole_coupling_size_MHz": 6.94, "highest_NQR_line_MHz": 1.92}, "Al2": {"Vzz_1e21_V_per_m2": -0.97, "asymmetry": 0.79, "Vzz_axis": "at 66° to its shortest bond (to Zn)", "isotope": "27Al", "quadrupole_coupling_size_MHz": 3.45, "highest_NQR_line_MHz": 0.944}}}, "structure": {"cell": {"a": 12.742, "b": 4.347, "c": 7.185, "beta": 100.79}, "sites": [["Ba", "4i", 0.3221, 0, 0.2697], ["Zn", "4i", 0.4196, 0, 0.8154], ["Al", "2a", 0, 0, 0], ["Al", "4i", 0.0606, 0, 0.3694]], "relaxed_in": "r²SCAN", "starting_structure": "a calculated one from the Alexandria database"}, "ground_state": {"method": "r²SCAN", "program": "dft", "energy_above_hull_meV_per_atom": 63, "magnetic_order": "none"}, "notes_on_the_results": {"notes": ["By Löwdin's projections, Al1's p orbital along the axis of Vzz holds 0.91 electrons, and the two across it 0.95 each on average; Al2's p orbital along the axis of Vzz holds 0.83 electrons, and the two across it 0.85 each on average. These counts move charge from anions to cations, so they compare only between sites with like neighbours, and to about 0.03 electron. In our tests an imbalance of under 0.2 electron followed the gradient poorly.", "At Ba and Zn, a coarser mesh of k-points may change the gradient by up to a quarter, or by 0.04 × 10²¹ V/m² where it is small.", "Where the asymmetry is near 1, Vzz's sign and axis say little."]}, "run_times": {"this_property": ["r²SCAN single point with electric field gradients, 2 runs (7 atoms): 10 s (1,024 k-points) and 17 s (2,160 k-points) on 16 vCPUs (AMD EPYC).", "r²SCAN single point (7 atoms, 560 k-points): 9 s on 16 vCPUs (AMD EPYC).", "Together these used 9.6 vCPU-minutes."]}}